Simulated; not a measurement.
{"formula": "Ca2Cu3Al", "space_group": "P6_3/mmc", "property": "relaxed structure and formation energy", "method": {"name": "r²SCAN", "program": "dft", "known_error": "On alloys and other crystals with few anions or none in our tests, it missed measured formation enthalpies by 0.05 eV per atom and volumes by 1.5% on average. Its competing phases and elements may have used any of our builds. Put on one zero, their energies agreed within 0.13 meV per atom in nine of ten, but about one magnetic run in fifty ended in another state."}, "notes": ["A learned potential took the relaxation's first steps, and DFT finished it. No distortion of lower symmetry was looked for, except any that an order of spins or orbitals brings, so the crystal may be unstable against one.", "The hull is built from a list of measured and predicted phases of these elements, in the same method. Most of those were relaxed by a learned potential and then loosely by DFT, which in a few left the potential's cell as it was.", "In our tests the cohesive energies of 22 transition metals missed by 0.4 eV per atom on average, and a compound carries its elements' errors in proportion.", "The states at the Fermi level are averaged over about 0.1 eV.", "The formation energy is relative to fcc Ca, fcc Cu and fcc Al.", "Our list of phases has no other structure of this formula, so none was compared."], "values": {"formation_energy_eV_per_atom": -0.182, "energy_above_hull_meV_per_atom": 42, "cohesive_energy_eV_per_atom": 3.42, "band_gap_eV": 0.0, "states_at_fermi_level_per_eV_per_atom": 0.47, "unenhanced_sommerfeld_coefficient_mJ_per_K2_per_mol_of_atoms": 1.11, "density_g_per_cm3": 4.57, "volume_Å3_per_atom": 18.05, "magnetic_order": "none", "dimensions_of_bonding": 3, "is_polar": false, "nearest_neighbours_Å": {"Cu–Al": 2.62, "Ca–Cu": 3.04}, "neighbours": {"Ca": "9 Cu (3 at 3.04 and 6 at 3.17 Å), 3 Al at 3.19 Å and 4 Ca (1 at 3.23 and 3 at 3.30 Å)", "Cu": "2 Al at 2.62 Å, 4 Cu (2 at 2.69 and 2 at 2.76 Å) and 6 Ca (2 at 3.04 and 4 at 3.17 Å) [icosahedron]", "Al": "6 Cu at 2.62 Å and 6 Ca at 3.19 Å [icosahedron]"}, "lowest_mixture_of_other_formulas": [{"formula": "Ca3Cu4Al2", "space_group": "C2/m", "share_of_atoms": 0.75, "formation_energy_eV_per_atom": -0.261, "structure_is_from": "Alexandria"}, {"formula": "CaCu5", "space_group": "P6/mmm", "share_of_atoms": 0.125, "formation_energy_eV_per_atom": -0.115, "structure_is_from": "the Materials Project"}, {"formula": "CaCu", "space_group": "P2_1/m", "share_of_atoms": 0.125, "formation_energy_eV_per_atom": -0.108, "structure_is_from": "the Materials Project"}], "energy_above_that_mixture_meV_per_atom": 42}, "structure": {"cell": {"a": 5.453, "c": 8.413}, "sites": [["Ca", "4f", "1/3", "2/3", 0.058], ["Cu", "6h", 0.8353, 0.6706, 0.25], ["Al", "2a", 0, 0, 0]], "relaxed_in": "r²SCAN", "before_relaxation": {"source": "a calculated one from the Alexandria database", "space_group": "P6_3/mmc", "cell": {"a": 5.484, "c": 8.54}, "sites": [["Ca", "4f", "1/3", "2/3", 0.0583], ["Cu", "6h", 0.8348, 0.6696, 0.25], ["Al", "2a", 0, 0, 0]]}}, "notes_on_the_results": {"notes": ["The relaxed crystal is itself among the listed phases, one from Alexandria.", "No lower state came from starting with parallel or opposed spins."]}, "run_times": {"relaxation_and_ground_state": ["The learned potential PET-MAD, first guess at the structure, which DFT may not use (12 atoms): 11 s on 4 vCPUs (AMD EPYC).", "r²SCAN single point, 10 runs (12 atoms): from 7 s (240 k-points, light settings) to 26 s (245 k-points, spin-polarised, light settings) on 4 vCPUs (AMD EPYC), summing to 2.8 min.", "r²SCAN single point, 2 runs (24 atoms, 120 k-points, spin-polarised, light settings): 26 to 34 s each on 16 vCPUs (AMD EPYC).", "r²SCAN relaxation, 2 runs (12 atoms, 5 steps): 11 s (245 k-points) and 12 s (486 k-points) on 16 vCPUs (AMD EPYC).", "r²SCAN single point with band energies (12 atoms, 245 k-points, bands at 95 k-points): 12 s on 16 vCPUs (AMD EPYC).", "Together these used 37 vCPU-minutes."]}}